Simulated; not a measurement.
{"formula": "Mg2Ni3Zn", "space_group": "R-3m", "property": "plasma frequency and Fermi velocity", "method": {"name": "r²SCAN", "program": "The DFT code and BoltzTraP2 26.3.1", "known_error": "In our tests on 28 metals, its plasma frequencies missed the measured ones by 13% in the median and were mostly too high, most of all in the magnets Fe and FeSn, at 1.7 and 2.6 times the measured."}, "notes": ["BoltzTraP2 interpolated the bands from 288 irreducible k-points. The sums over the Fermi surface are at 300 K, without spin–orbit coupling. The plasma frequency is Drude's, unscreened. All electrons are taken to have one mean free path λ, which isn't calculated. Correlations that make electrons heavier are left out."], "structure": {"cell": {"a": 4.91, "c": 11.592}, "sites": [["Mg", "6c", 0, 0, 0.3767], ["Ni", "9d", 0.5, 0, 0.5], ["Zn", "3a", 0, 0, 0]], "relaxed_in": "r²SCAN", "starting_structure": "a calculated one from the Alexandria database"}, "values": {"plasma_frequency_eV": 4.46, "rms_fermi_velocity_1e5_m_per_s": 3.74, "resistivity_times_mean_free_path_1e-16_ohm_m2": 10.0, "lowest_plasma_frequency_eV": 3.91, "highest_plasma_frequency_eV": 5.41, "resistivity_times_mean_free_path_along_best_axis_1e-16_ohm_m2": 7.32, "resistivity_times_mean_free_path_along_worst_axis_1e-16_ohm_m2": 12.2}, "ground_state": {"method": "r²SCAN", "program": "dft", "energy_above_hull_meV_per_atom": 5, "magnetic_order": "none"}, "notes_on_the_results": {"notes": ["The plasma frequency is 3.91 eV in the ab plane and 5.41 along c, with a root mean square of 4.46. On their own k-mesh, these sums have 0.73 states per eV and atom at the Fermi level.", "The resistivity times λ is 12.2 × 10⁻¹⁶ Ω m² in the ab plane and 7.32 along c, with a harmonic mean of 10.0."]}, "run_times": {"this_property": ["r²SCAN single point with band energies, 3 runs (6 atoms, 8×8×8 k-mesh): from 10 s (bands at 111 k-points) to 22 s (bands at 320 k-points) on 4 vCPUs (AMD EPYC), summing to 44 s.", "BoltzTraP2, band interpolation and Boltzmann transport, 2 runs (6 atoms, 5 bands): 7 s (288 irreducible k-points) and 8 s (111 irreducible k-points) on 4 vCPUs (AMD EPYC).", "Together these used 3.9 vCPU-minutes."]}}